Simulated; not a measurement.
{"formula": "Y2Ni3PdGa4", "space_group": "P-4m2", "property": "surface energy and work function", "of": {"face": "(0 0 1)", "terminations": ["Y, with Ni at 1.07 Å beneath it as cut", "Ga, with NiPd at 1.44 Å beneath it as cut"]}, "method": {"name": "r²SCAN on a slab", "program": "dft", "known_error": "In our r²SCAN tests, work functions were 0.2 eV too low on average and up to 0.7 (37 faces of 16 crystals), and five elements' mean surface energies within 21% of measurement; compounds' are untested."}, "notes": ["The slab has no spin, so any moment that Ni would take up at the face is left out.", "The surface stress is rough: in our test on one face of a metal, it went from 0.8 to 1.9 N/m with the mesh and the thickness.", "The cut breaks 25.0 Y–Ga (3.10 Å), 12.5 Y–Ni (3.37 Å), 12.5 Y–Pd (3.37 Å) and 6.2 Ni–Ga (2.34 Å) bonds per nm², for the two new faces together.", "The slab's two sides differ, so its energy and stress are their means, and any pair of numbers is in the order of the terminations.", "The slab is bare and stoichiometric. A learned potential (PET-OMat) chose its cut and starting positions, from which r²SCAN relaxed it, with its middle held. A reconstruction may have been missed, and no other thickness was tried."], "structure": {"cell": {"a": 4.003, "c": 10.272}, "sites": [["Y", "2g", 0, 0.5, 0.2635], ["Ni", "1a", 0, 0, 0], ["Ni", "2g", 0, 0.5, 0.632], ["Pd", "1b", 0.5, 0.5, 0], ["Ga", "1c", 0.5, 0.5, 0.5], ["Ga", "1d", 0, 0, 0.5], ["Ga", "2g", 0, 0.5, 0.8596]], "relaxed_in": "r²SCAN", "starting_structure": "a calculated one from the Alexandria database", "slab": {"atoms": 20, "thickness_A": 20.5, "surface_cell": {"a": 4.0, "b": 4.0, "gamma": 90.0}}}, "values": {"mean_surface_energy_J_per_m2": 1.57, "work_function_eV": [2.7, 4.41], "mean_tensile_surface_stress_averaged_over_directions_N_per_m": 1.2, "outer_atoms_move_out_from_slab_middle_A": [{"Y": -0.17}, {"Ga": -0.07}]}, "ground_state": {"method": "r²SCAN", "program": "dft", "energy_above_hull_meV_per_atom": 19, "magnetic_order": "none"}, "run_times": {"this_property": ["The learned potential PET-OMat, first guess at the structure, which DFT may not use (10 atoms): 10 s on 4 vCPUs (AMD EPYC).", "The learned potential PET-OMat, screening and relaxations of candidate slabs, 3 runs (at most 112 atoms): from 32 s (1 face) to 4.9 min (13 faces) on 16 vCPUs (AMD EPYC), summing to 6.0 min.", "r²SCAN relaxation in a fixed cell, 3 runs (cell with vacuum): from 40 s (20 atoms, 81 k-points, 4 steps) to 2.4 min (50 atoms, 28 k-points, 5 steps) on 16 vCPUs (Intel Xeon), summing to 4.1 min.", "r²SCAN single point, 6 runs: from 12 s (10 atoms, 1,372 k-points) to 4.0 min (10 atoms, 1,350 k-points) on 16 vCPUs, summing to 8.3 min.", "Together these used 4.9 vCPU-hours.", "These runs were for 3 cuts of its faces together."]}}